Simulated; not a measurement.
{"formula": "Ga", "space_group": "Cmcm", "property": "phonon spectrum", "method": {"name": "harmonic phonons by finite displacements in r²SCAN", "program": "The DFT code for the forces and phonopy 4.13 for the interpolation, with our own scripts for the force constants and sums", "known_error": "In our tests on crystals that r²SCAN makes metals without moments, the entropy at 298 K was typically 2% from the measured one and at worst 13% too low (13 crystals), the highest optical frequency at Γ, without any longitudinal shift, typically 4% and at worst 14% (14), and the zone's boundary wasn't tested."}, "notes": ["The force constants are from frozen waves at 21 distinct wavevectors, on a superlattice that is at least 10 Å across.", "The electrons are smeared by 0.15 eV, which weakens any anomaly that comes from the Fermi surface.", "The zone's boundary is listed only where a wave doubles the cell.", "The sums over the modes are given whether or not the crystal survives to each temperature, and leave out anharmonicity, thermal expansion and the electrons' part.", "The k-points can move a metal's low modes far: in our tests a denser mesh raised one by half in one metal, and made a large imaginary one real in another.", "An instability that the Fermi surface causes between the calculated wavevectors could be missed, as could a weak one to a uniform strain.", "The Debye temperature is that of a Debye spectrum with the same mean frequency, and can lie far from the usual one, which rests on the sound waves.", "Wavevectors q are in the reciprocal axes of the conventional cell. After ≡ comes the shortest equivalent one."], "caution": "Some of these results are doubtful; see the notes after them.", "structure": {"cell": {"a": 2.737, "b": 7.925, "c": 3.344}, "sites": [["Ga", "4c", 0, 0.1338, 0.25]], "relaxed_in": "r²SCAN", "starting_structure": "a calculated one from the Materials Project"}, "values": {"has_imaginary_modes": false, "highest_frequency_cm-1": 190, "optical_frequencies_at_gamma_cm-1": [52, 115, 190], "frequencies_at_zone_boundary_cm-1": {"q = (1, 0, 1/2) ≡ (0, 1, 1/2)": [33, 33, 55, 55, 179, 179], "q = (1/2, 1/2, 1/2)": [47, 47, 123, 123, 179, 179], "q = (1/2, 1/2, 0)": [47, 63, 85, 132, 179, 180], "q = (1, 0, 0) ≡ (0, 1, 0)": [50, 63, 69, 76, 127, 142], "q = (0, 0, 1/2)": [53, 53, 97, 97, 112, 112]}, "dispersion_cm-1": {"(ζ, 0, 0)": {"ζ = 0": [0, 0, 0, 52, 115, 190], "ζ = 1/4*": [27, 35, 104, 111, 135, 181], "ζ = 1/2": [44, 59, 78, 132, 171, 186], "ζ = 3/4*": [68, 72, 77, 115, 133, 160], "ζ = 1": [50, 63, 69, 76, 127, 142]}, "(0, ζ, 0)": {"ζ = 0": [0, 0, 0, 52, 115, 190], "ζ = 1/4*": [21, 22, 40, 53, 109, 184], "ζ = 1/2": [38, 44, 57, 78, 95, 170], "ζ = 3/4*": [48, 61, 61, 83, 109, 154], "ζ = 1": [50, 63, 69, 76, 127, 142]}, "(0, 0, ζ)": {"ζ = 0": [0, 0, 0, 52, 115, 190], "ζ = 1/8*": [17, 30, 41, 54, 114, 185], "ζ = 1/4": [32, 54, 57, 73, 112, 170], "ζ = 3/8*": [44, 57, 76, 92, 108, 142], "ζ = 1/2": [53, 53, 97, 97, 112, 112]}}, "density_of_states": {"bin_width_cm-1": 10, "percent_of_modes": [0, 1, 3, 5, 10, 11, 8, 3, 5, 6, 5, 5, 5, 7, 4, 4, 8, 9, 2]}, "mean_frequency_cm-1": 102, "debye_temperature_of_the_mean_frequency_K": 195, "widest_gap_cm-1": 0, "zero_point_energy_meV_per_atom": 18.9, "vibrational_free_energy_meV_per_atom": {"50 K": 17, "100 K": 9, "200 K": -22, "298 K": -65, "600 K": -241, "1000 K": -534}, "vibrational_entropy_J_per_K_mol_atoms": {"50 K": 9.6, "100 K": 21.5, "200 K": 37.0, "298 K": 46.6, "600 K": 63.8, "1000 K": 76.5}, "isochoric_heat_capacity_J_per_K_mol_atoms": {"50 K": 13.4, "100 K": 20.4, "200 K": 23.6, "298 K": 24.3, "600 K": 24.8, "1000 K": 24.9}, "isochoric_specific_heat_at_298_K_J_per_g_K": 0.349, "mean_on_site_force_constant_N_per_m": {"Ga": 53}, "rms_displacement_along_one_axis_at_298_K_Å": null, "rms_displacement_along_one_axis_at_0_K_Å": {"Ga": 0.058}, "rms_displacement_by_axis_at_298_K_Å": null}, "measured": ["Measured on Ga (phase not stated): Debye temperature 325 K (calorimetric, low-temperature limit where available).", "Measured on Ga (orthorhombic, Cmce): Debye temperature 317 K (approximate).", "Measured on Ga (orthorhombic, Cmce): Debye temperature 320 K.", "Measured on Ga (orthorhombic, Cmce): heat capacity 26.3 J/(mol K).", "Measured on Ga (Cmce): heat capacity 25.9 J/(mol K), or 25.9 J/(K·mol of atoms) (293 K).", "Measured on Ga (Cmce): heat capacity 26 J/(mol K) (298 K).", "Measured on Ga (Cmce): highest zone-centre phonon 246 cm⁻¹ (Raman scattering).", "Measured on Ga (orthorhombic, Cmce): standard entropy 40.9 J/(mol K) (298 K).", "Measured on Ga (Cmce): standard entropy 41.09 J/(K·mol of atoms) (298 K).", "Measured on Ga (α, orthorhombic, Cmce): standard entropy 40.88 J/(mol K) (298 K)."], "ground_state": {"method": "r²SCAN", "program": "dft", "energy_above_hull_meV_per_atom": 81, "magnetic_order": "none"}, "notes_on_the_results": {"notes": ["The spectrum has no gap wider than 6 cm⁻¹.", "In the interpolation, a few waves near zero frequency give 15% of the atoms' mass-weighted mean square displacement when warm. So the displacements at 298 K are unsettled and may be far off, and those at 0 K and the sums at 50 to 200 K are less sure than the rest.", "The dispersion's lines are in the reciprocal axes of the conventional cell, and run from Γ up to the wave that doubles the primitive cell. A point with * is interpolated, which is least sure for the lowest branches, and can make a real mode imaginary. Here the interpolation may well make the lowest modes too soft.", "The remaining notes are on the crystal's structure and ground state.", "Another structure of this formula, a measured one (COD 9008085) in space group Cmce, lies 80 meV per atom below the crystal."]}, "run_times": {"this_property": ["r²SCAN single point (2 atoms, 7,680 k-points): 27 s on 4 vCPUs (Intel Xeon).", "r²SCAN single point, 35 runs: from 14 s (2 atoms, 7,680 k-points) to 1.9 min (8 atoms, 1,920 k-points) on 16 vCPUs (Intel Xeon), summing to 41 min.", "phonopy, phonon spectrum and thermal properties from given force constants (2 atoms): 2 s on 4 vCPUs (Intel Xeon).", "phonopy, phonon density of states from given force constants (2 atoms): 2 s on 4 vCPUs (Intel Xeon).", "phonopy, phonon dispersion from given force constants (2 atoms): 2 s on 4 vCPUs (Intel Xeon).", "Together these used 11 vCPU-hours."]}}